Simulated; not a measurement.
{"formula": "Ti6FeAs2", "space_group": "P-62m", "property": "Bader charges", "method": {"name": "r²SCAN, with Bader's analysis of the density", "program": "our DFT code", "known_error": "In our tests on over 100 crystals, our DFT code's and VASP's mean charges of an element differed by 0.01 e in the median, and by about 0.3 e at most, in perchlorates, where our DFT code's match a calculation with all the electrons."}, "notes": ["Sites are numbered by element in the order of the structure's list, and are given only where an element's atoms differ by 0.05 e or more.", "A Bader charge is not an oxidation state: in a salt it's usually smaller, and in an alloy it also counts how the atoms share the space.", "Our own script averages the atoms' charges, and gives any maximum of the density on a bond between two like atoms of a non-metal or metalloid to those atoms.", "Electrons between the atoms, as in an electride, count as an atom's unless the density has a maximum there.", "The remaining notes are on the crystal's structure and ground state.", "r²SCAN puts the magnetic metals Cr, Fe and Co too low in energy beside many of their compounds, so one that has been made can seem unstable, most of all where that element is among its competing phases.", "r²SCAN can give a metal moments that are too large, or that the real one lacks, and can choose the wrong order."], "caution": "The crystal's structure or ground state is in some doubt; see the notes after the results.", "structure": {"cell": {"a": 6.968, "c": 3.323}, "sites": [["Ti", "3f", 0.4088, 0, 0], ["Ti", "3g", 0.752, 0, 0.5], ["Fe", "1a", 0, 0, 0], ["As", "2d", "1/3", "2/3", 0.5]], "relaxed_in": "r²SCAN", "starting_structure": "a calculated one from the Open Quantum Materials Database"}, "values": {"mean_charges_e": {"Ti": 1.03, "Fe": -2.37, "As": -1.91}, "charges_of_unlike_sites_e": {"Ti1": 1.06, "Ti2": 1.01}, "mean_basin_volumes_Å3": {"Ti": 11.9, "Fe": 21.3, "As": 23.4}}, "ground_state": {"method": "r²SCAN", "program": "our DFT code", "energy_above_hull_meV_per_atom": 44, "magnetic_order": "antiferromagnetic", "kind_of_order_is_decided_in_this_method": false}, "notes_on_the_results": {"notes": ["The remaining notes are on the crystal's structure and ground state.", "The magnetic order is undecided, since the lowest states are too close to rank with confidence."]}, "run_times": {"this_property": ["Our DFT code, r²SCAN single point with Bader charges (18 atoms, 512 k-points, spin-polarised): 2.7 min on 16 vCPUs (AMD EPYC)."]}}